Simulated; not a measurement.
{"formula": "MgSi2B12", "space_group": "Pnma", "property": "point defect", "of": {"defect": "Sb on Si's site", "site": ["Si", "4c", 0.4155, 0.25, 0.1012]}, "method": {"name": "DD-RSH-CAM supercell at one k-point, with the atoms held where r²SCAN left them after a search in PBEsol, and corrected for its size", "program": "VASP 6.6.1, with our DFT code for the band gap and the permittivities, and pydefect 0.10.1 for the correction", "known_error": "Seventeen donors' levels were 0.19 eV from measured ones on average, but the six deeper than 0.1 eV were 0.4 off and the worst 1.7."}, "notes": ["Charges from +1 to −1 were calculated, in a supercell of 120 atoms whose images lie 10.4 Å apart. There, at one mean-value k-point, away from Γ, VASP relaxed eleven defect structures with PBEsol, and then, with r²SCAN, the best at each charge that the defect held. A relaxation stops, often at its first step in the second functional, once it is predicted to gain under 4 meV more in the first or 8 meV in the second, and that gain is counted. One that runs out of steps may have up to 50 meV left. The size correction (after Kumagai and Oba) uses a static permittivity of 9.2 to 11.9 by axis. Of two sites it is on the one that is lowest at a charge of +1, by 0.38 eV in PBEsol. Its other charges were started only there, and on another site its levels may differ.", "Only the nearest neighbours are listed, so longer bonds may be left out.", "A shallow level's depth isn't the hybrid's own, since the model takes its mass and permittivity from the study in r²SCAN.", "The remaining notes are on the crystal's structure and ground state.", "The gap in r²SCAN is typically 20 to 30% too narrow, by our tests."], "caution": "Some of these results are doubtful; see the notes after them.", "structure": {"cell": {"a": 11.003, "b": 6.113, "c": 8.377}, "sites": [["Mg", "4c", 0.0709, 0.25, 0.1589], ["Si", "4c", 0.0817, 0.25, 0.8679], ["Si", "4c", 0.4155, 0.25, 0.1012], ["B", "4c", 0.1007, 0.25, 0.4454], ["B", "4c", 0.1534, 0.25, 0.6487], ["B", "4c", 0.3526, 0.25, 0.3454], ["B", "4c", 0.403, 0.25, 0.5569], ["B", "8d", 0.1693, 0.5148, 0.9668], ["B", "8d", 0.1728, 0.017, 0.5301], ["B", "8d", 0.2082, 0.5919, 0.1662], ["B", "8d", 0.213, 0.091, 0.3335]], "relaxed_in": "r²SCAN", "starting_structure": "a measured one from the Crystallography Open Database"}, "values": {"host_band_gap_eV": 2.74, "stable_charges": [1, 0], "further_charges_may_be_stable": true, "transition_levels": [{"charges": "+1/0", "above_valence_band_eV": 2.65, "below_conduction_band_eV": 0.09, "kind": "shallow donor"}]}, "ground_state": {"method": "r²SCAN", "program": "our DFT code", "energy_above_hull_meV_per_atom": 0, "magnetic_order": "none"}, "notes_on_the_results": {"notes": ["VASP then ran DD-RSH-CAM on two of the defect's structures and on the perfect cell, with the atoms held. Those are the states that were stable in r²SCAN or might become so, and the hybrid hasn't tested any other charge. The valence-band top is the perfect cell's highest level, moved by r²SCAN's step from its k-point to the true top, and the gap of 2.7 eV is DD-RSH-CAM's by our DFT code. DD-RSH-CAM's share of exact exchange falls from 100% at short range to 13% at long range, which is the inverse of the crystal's electronic permittivity, and is half way between at 0.3 Å.", "As the Fermi level rises through the gap, the defect's charge goes from +1 to 0. (+1/0) is shallow: no deeper state of its electron was found, and a hydrogen-like model with a calculated band mass of 0.69 free-electron masses binds it by roughly 0.093 eV. No negative state was found to be stable in the gap.", "Counting from the valence-band top, the study from r²SCAN's energies, in HSE06's gap of 2.6 eV, has (+1/0) shallow, about 0.093 eV from the conduction-band bottom by a hydrogen-like model.", "At a charge of +1, it has 4 B at 2.13 to 2.28 Å, where Si had 4 B at 1.99 to 2.16 Å.", "In DD-RSH-CAM some of the charge is in a band at a charge of 0, so that state is left out.", "At a charge of −1 the extra electrons spread widely from each of the search's usual starting structures that settled in PBEsol, whose conduction band lies too low. So four distorted starting structures were relaxed again at a k-point where that band lies 0.43 eV higher. None gave a settled structure with those electrons localised in the gap. A DX centre isn't ruled out.", "These further numbers aren't settled. A state at a charge of 0 isn't counted, since some of the charge is in a band. If it is counted, then by DD-RSH-CAM's own states, at +1 and 0, (+1/0) lies 0.01 eV below the conduction-band bottom. The energy of so spread an electron depends on the cell. At its one k-point, the perfect crystal's lowest empty level lies 0.45 eV above the conduction-band bottom, and the electron gains up to 0.22 eV by exchange with itself."]}, "run_times": {"this_property": ["Our DFT code, r²SCAN DFPT permittivity and Born charges with their ground state (60 atoms, 36 k-points, further k-points of its own for the field's response): 50 s on 16 vCPUs (AMD EPYC).", "Our DFT code, RPA@r²SCAN dielectric matrix at one q-point with its ground state (60 atoms, 2 k-points, 2,350 empty bands, 100 eV screening cutoff): 4.0 min on 16 vCPUs (Intel Xeon).", "Our DFT code, DD-RSH-CAM single point (60 atoms, 16 k-points): 2.4 min on 32 vCPUs (Intel Xeon).", "Our DFT code, DD-RSH-CAM's screened stand-in single point with band energies (60 atoms, 16 k-points, bands at 4 k-points): 3.3 min on 32 vCPUs (Intel Xeon).", "Our DFT code, r²SCAN single point (60 atoms, 16 k-points): 11 s on 4 vCPUs (AMD EPYC).", "Our DFT code, HSE06 single point with band energies (60 atoms, 16 k-points, bands at 4 k-points): 3.1 min on 32 vCPUs (AMD EPYC).", "Our DFT code, r²SCAN single point with band energies (60 atoms, 54 k-points, bands at 4 k-points): 25 s on 16 vCPUs (Intel Xeon).", "Our DFT code, r²SCAN DFPT Γ-point phonons, permittivity and Born charges with their ground state (60 atoms, 36 k-points, further k-points of its own for the field's response): 2.7 min on 16 vCPUs (Intel Xeon).", "pydefect, finite-size charge corrections, 11 runs: 3 s each on 4 vCPUs, summing to 33 s.", "Its runs, timed or not, include those on the perfect crystal, and the semilocal search for the defect's structures."]}}